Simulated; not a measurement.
{"formula": "AgMg2AlTe4", "space_group": "I-42m", "property": "point defect", "of": {"defect": "Al vacancy"}, "method": {"name": "HSE06 supercell at one k-point, with the atoms held where r²SCAN+rVV10 left them after a search in PBEsol, and corrected for its size", "program": "VASP 6.6.1, with our DFT code for the band gap and the permittivities, and pydefect 0.10.1 for the correction", "known_error": "This sort of defect wasn't checked systematically, but donors' levels deeper than 0.1 eV were 0.3 eV from measured ones on average, and anion vacancies' 0.5 eV; it binds localised holes less deeply than our study in r²SCAN, by up to 2 eV in the widest gaps."}, "notes": ["Charges from +3 to −3 were calculated, in a supercell of 48 atoms whose images lie 11.9 Å apart. There, at one mean-value k-point, away from Γ, VASP relaxed 40 defect structures with PBEsol, and then, with r²SCAN+rVV10, the best at each charge that the defect held. A relaxation stops, often at its first step in the second functional, once it is predicted to gain under 4 meV more in the first or 8 meV in the second, and that gain is counted. One that runs out of steps may have up to 50 meV left. The size correction (after Kumagai and Oba) uses a static permittivity of 8.0 to 8.1 by axis.", "The remaining notes are on the crystal's structure and ground state.", "r²SCAN+rVV10 puts Cu's and Ag's filled d levels too high, so such a compound's gap is typically 0.6 to 1.1 eV too narrow, and can close.", "With spin–orbit coupling a gap in r²SCAN+rVV10 is usually too narrow, so it needn't be nearer the real one than the gap without."], "caution": "Some of these results are doubtful; see the notes after them.", "structure": {"cell": {"a": 6.402, "c": 12.414}, "sites": [["Ag", "2a", 0, 0, 0], ["Mg", "4d", 0, 0.5, 0.25], ["Al", "2b", 0, 0, 0.5], ["Te", "8i", 0.2378, 0.2378, 0.3794]], "relaxed_in": "r²SCAN+rVV10", "starting_structure": "a calculated one from the Alexandria database"}, "values": {"host_band_gap_eV": 2.68, "stable_charges": null, "transition_levels": [{"charges": "+2/0", "above_valence_band_eV": null, "below_conduction_band_eV": null}, {"charges": "0/-2", "above_valence_band_eV": 1.31, "below_conduction_band_eV": 1.36}, {"charges": "-2/-3", "above_valence_band_eV": 1.75, "below_conduction_band_eV": 0.93}]}, "ground_state": {"method": "r²SCAN+rVV10", "program": "our DFT code", "energy_above_hull_meV_per_atom": 6, "magnetic_order": "none"}, "notes_on_the_results": {"notes": ["VASP then ran HSE06 on eight of the defect's structures and on the perfect cell, with the atoms held. Those are the states that were stable in r²SCAN or might become so, and the hybrid hasn't tested any other charge. The valence-band top is the perfect cell's highest level, moved by r²SCAN's step from its k-point to the true top, and the gap of 2.7 eV is HSE06's by our DFT code. These values leave out spin–orbit coupling, which narrows the ground state's gap by 0.19 eV.", "The study in r²SCAN has these doubts. The closed shell at a charge of +1 came out unstable beside a stable open one, from whose structure it wasn't started. So a lower form or spin of it may have been missed, and its energy and levels aren't settled. With the Fermi level at the conduction-band bottom, Mg on Al's site and a distant vacancy of Mg together cost 1.6 eV less, so there this vacancy may turn into such a pair. The hybrid ran only on its structures, so a level beside a charge of +1 isn't settled here either.", "As the Fermi level rises through the gap, the defect's charge seems to go from +2 to 0, then −2, then −3. (+2/0) isn't settled, and came out 0.35 eV above the valence-band top and 2.33 eV below the conduction-band bottom. It takes more than one electron at once (negative U), and there the charge +1 lies 0.13 eV higher. (0/−2) lies 1.31 eV above the valence-band top and 1.36 eV below the conduction-band bottom. It takes more than one electron at once, but there the charge −1 lies 0.03 eV higher, so near that a negative U isn't shown. (−2/−3) lies 1.75 eV above the valence-band top and 0.93 eV below the conduction-band bottom.", "Counting from the valence-band top, the study from r²SCAN+rVV10's energies, in the same gap, has (+2/0) at 0.24 eV; (0/−1) at 1.05 eV; (−1/−2) unsettled at 1.24 eV; (−2/−3) at 1.94 eV. That study's energy at a charge of −2 isn't plain r²SCAN's, whose self-interaction tends to spread a carrier. The trapped hole's energy is taken from its orbital, as calculated in the same structure without that carrier. Not all of that study's levels are settled.", "At a charge of −3, its 4 nearest Te (at first 2.62 Å away) move about 0.15 Å inwards. At a charge of −2, with one unpaired electron and 69% of the atoms' spin on two Te, its 4 nearest Te (at first 2.62 Å away) move about 0.15 Å inwards. At a charge of 0, with one unpaired electron and 70% of the atoms' spin on two Te, its 4 nearest Te (at first 2.62 Å away) move by 0.1 to 0.6 Å inwards, and two Te have formed a bond of 2.86 Å. At a charge of +2, with one unpaired electron and 87% of the atoms' spin on four Te, one Te atom nearby moves 2.7 Å, into the empty site, and then has 3 Te at 2.90 Å.", "With self-interaction taken out, the study in r²SCAN traps a hole 1.94 eV from the valence-band top, at a charge of −2. Methods can differ by half an eV or more on such a carrier, even on one structure.", "At a charge of +3, 0 and −1 at least one starting structure didn't settle, or rearranged the whole cell, and is left out. At a charge of −1 or above, the vacancy's holes can bond the anions around it in many ways. So further starting structures brought those anions together, or moved one towards the empty site. The most promising new structures, if any, were also relaxed in r²SCAN+rVV10, and count where it finds them clearly lower. A still lower one isn't ruled out.", "At a charge of +2 it has in effect become Te on Al's site beside a vacancy of Te. No barrier to that change was calculated, so a plain vacancy may persist, with other levels. Only the nearest neighbours are listed, so longer bonds may be left out.", "HSE06 often makes so wide a gap too narrow, by a few tenths of an eV or, in the widest, by over 2 eV, so levels may lie further from one edge or both than is given, and one just inside the true gap may be missed."]}, "run_times": {"this_property": ["Our DFT code, r²SCAN single point, 2 runs (8 atoms): 10 s (36 k-points) and 26 s (147 k-points) on 4 vCPUs.", "Our DFT code, r²SCAN single point with band energies, 3 runs (8 atoms): from 5 s (75 k-points, bands at 4 k-points) to 17 s (36 k-points, bands at 39 k-points) on 4 vCPUs (Intel Xeon 6975P-C), summing to 30 s.", "Our DFT code, HSE06 single point with band energies (8 atoms, 75 k-points, bands at 3 k-points): 78 s on 16 vCPUs (AMD EPYC).", "Our DFT code, r²SCAN DFPT Γ-point phonons, permittivity and Born charges with their ground state (8 atoms, 75 k-points, 7×7×7 k-mesh for the density and further k-points of its own for the field's response): 43 s on 16 vCPUs (AMD EPYC).", "pydefect, finite-size charge corrections, 56 runs: 2 to 4 s each on 4 vCPUs (AMD EPYC), summing to 2.2 min.", "Its runs, timed or not, include those on the perfect crystal, and the semilocal search for the defect's structures."]}}